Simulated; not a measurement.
{"step": "N2H4* → 2 NH2*", "covered_by": "acac*, 4 in the cell, or 2.5 a nm²", "abbreviations": {"acac": "acetylacetonate, C5H7O2"}, "face": "Ru(0001)", "about": "Part of a network of reactions for the thermal atomic layer deposition of Ru on itself. The slab was cut from the crystal at rev-vdW-DF2's lattice (a = 2.711, c = 4.276 Å), and is 6.4 Å thick, with its lowest 50% of atoms held. In rev-vdW-DF2's tests of this slab with Cl, CO and an adatom, a finer k-mesh than the energies' moved an energy of adsorption by up to 0.01 eV (0.5%), a wider cell (where the site was the same) by 0.01 eV (0.6%), and more held layers by 0.07 eV (3.3%), where the percentages are of those energies' mean size.", "method": "Plane-wave PAW DFT in our DFT code. rev-vdW-DF2 made the structures and vibrations, from starts that learned potentials proposed, and r²SCAN+rVV10, optB88-vdW and RPBE are single points on those structures. optB88-vdW is close kin to rev-vdW-DF2, so their agreement shows little. RPBE has no dispersion, so it binds large fragments too weakly, to the slab and to each other. A star marks what is adsorbed. Energies are electronic, with no zero-point energy unless they say so. PET-MAD ran with D3 dispersion. The slab is Ru100, with its lowest 50 atoms held, in a cell of 1.59 nm² by 25 Å, with a dipole correction. Its k-mesh is 2×2 shifted for structures and 3×3 shifted for energies, which are extrapolated from a Gaussian smearing of 0.2 eV. Each energy had a search for lower electronic states. rev-vdW-DF2's also tested for a magnet, and the other methods have spin only where it found one. In a bond or a structure the slab's atoms are marked (s) and the layer's (l), and z is from the slab's highest atom under the layer alone. Atoms count as bonded within 1.22 times the sum of their covalent radii plus 0.1 Å, and hollows of different stacking aren't told apart. Wavenumbers are with the slab held still, so by the reduced mass the stretch of a bond to one of its atoms is too low, by up to about half where that atom is much the lighter. The layer is held still too, so the stretch of a heavy atom's bond to one of its light atoms can be several times too low. The layer's copies are spectators, and whatever the equation names is added to them. Every structure has that same count, which stay whole on the slab but are arranged anew, and its energy is taken against the layer alone, as its own search arranged it, which needn't be the lowest way. What is added can squeeze the spectators into the rest of a small cell, which can cost more than on a wide face at this coverage. Only a metal atom that is added, bare or in a complex, may bond to spectators, and not if one of its ligands is their like. Any other bond to one counts as another species, and so as another step. Whether such a layer would form, or last at a process's temperature, isn't tested here. Each reactant and product is at its lowest found, in a cell of its own with the whole layer.", "the_layer_alone_in_rev-vdW-DF2": {"copies_by_their_bonds": {"C to 1 Ru (×2); O to 1 Ru (×2)": 2, "C to 1 Ru (×3); O to 1 Ru; O to 2 Ru": 1, "C to 1 Ru; H to 1 Ru (×2); O to 1 Ru (×2)": 1}}, "search": "The learned potential PET-MAD began 18 scans and 40 guesses with the bonds half made, tried tops in 64 further arrangements of the spectators, and refined the lowest. DFT tried 3 of its lowest paths, and a lower one may exist. Moves between sites, of the spectators too, are taken to be faster than the step.", "known_errors": ["Against 15 barriers of small molecules on Ru, Rh, Ir and NiAl, derived from measurements (three are those of functionals that match molecular beams, one of them RPBE), the mean absolute error was 0.41 eV (46% of the mean size) in rev-vdW-DF2, 0.50 (55%) in r²SCAN+rVV10, 0.35 (39%) in optB88-vdW and 0.16 (18%) in RPBE. On average rev-vdW-DF2 put the 7 from the gas 0.56 eV (77%) too low, the 5 splittings on the surface 0.29 eV (31%) too low and the 3 recombinations 0.28 eV (22%) too high. In rev-vdW-DF2, 29 differences between them of over 0.2 eV (0.87 on average) were 58% off, and 86% had the right sign. So rev-vdW-DF2 missed our pass mark (0.2 eV and 25%, with differences under 50% off and 85% right in sign). RPBE met it. Trends between faces are barely tested. No measured case had a halogen, a precursor or a large ligand, or was on Mo or a silicide.", "That check is of clean faces. Among spectators only two values were checked, water's binding among O on Ru and CO's barrier to burning among O on Rh (with 0.44 of a layer, against the measured 0.5), and the mean absolute error was 0.18 eV (20% of the mean size) in rev-vdW-DF2, 0.33 (37%) in r²SCAN+rVV10, 0.18 (21%) in optB88-vdW and 0.27 (30%) in RPBE. These are too few for a pass.", "A lower arrangement may exist. A fragment that is no step's reactant has seldom had such a start.", "Of 161 random states and tops on covered faces, a search twice as long from another seed found one lower by over 0.1 eV for 29 (18%), by 1.12 eV at most, and only a higher one for 25. It found one for 1 of the 2 that had none.", "In 14 random cases with no spin in the narrower cells, VASP's r²SCAN+rVV10 gave the saddles' heights over their two ends within 0.008 eV of this program's on average (1.0% of their mean size), and 0.04 eV at worst."], "outcome": "The top is a saddle that was converged on DFT's forces, with a negative curvature along its mode. DFT relaxations from its two sides gave the structures before and after it. Those could stop at 0.05 eV/Å, so either may be a shelf and no true minimum.", "top_above_the_reactants_eV": {"covered": {"rev-vdW-DF2": 0.69, "r²SCAN+rVV10": 0.77, "optB88-vdW": 0.63, "RPBE": 0.55, "range": "0.22 eV, 33% of their mean size (0.14 eV without RPBE)"}, "clean": {"rev-vdW-DF2": 0.31, "r²SCAN+rVV10": 0.4, "optB88-vdW": 0.26, "RPBE": 0.29}}, "top_above_the_free_molecule_eV": {"covered": {"rev-vdW-DF2": -1.58, "r²SCAN+rVV10": -1.62, "optB88-vdW": -1.69, "RPBE": -0.4, "range": "1.29 eV, 98% of their mean size (0.11 eV without RPBE)", "signs": "agree"}, "clean": {"rev-vdW-DF2": -1.43, "r²SCAN+rVV10": -1.51, "optB88-vdW": -1.41, "RPBE": -0.49}}, "top_above_the_products_eV": {"covered": {"rev-vdW-DF2": 1.73, "r²SCAN+rVV10": 2.18, "optB88-vdW": 1.67, "RPBE": 1.77, "range": "0.51 eV, 28% of their mean size (0.51 eV without RPBE)"}, "clean": {"rev-vdW-DF2": 1.96, "r²SCAN+rVV10": 2.16, "optB88-vdW": 1.94, "RPBE": 1.89}}, "reaction_energy_eV": {"covered": {"rev-vdW-DF2": -1.03, "r²SCAN+rVV10": -1.41, "optB88-vdW": -1.04, "RPBE": -1.22, "range": "0.38 eV, 32% of their mean size (0.38 eV without RPBE)", "signs": "agree"}, "clean": {"rev-vdW-DF2": -1.65, "r²SCAN+rVV10": -1.76, "optB88-vdW": -1.67, "RPBE": -1.59}}, "rise_of_the_top_from_the_clean_face_eV": {"rev-vdW-DF2": -0.16, "r²SCAN+rVV10": -0.11, "optB88-vdW": -0.28, "RPBE": 0.09, "range": "0.37 eV, 231% of their mean size (0.17 eV without RPBE)", "signs": "differ, but only by RPBE's"}, "rates": {"about": "By transition-state theory, at kT/h over the highest in free energy of the top and the two sides, with no tunnelling, diffusion or count of equivalent paths. Where two fragments meet, a constant is per site, and is to be multiplied by both coverages. The adsorbate's atoms vibrate harmonically on a rigid slab, with imaginary modes and those under 50 cm⁻¹ raised to that, which understates the entropy of what is loosely bound. They leave out the layer's own vibrations and the entropy of its arrangements.", "°C": [200, 300, 400], "forward": {"rev-vdW-DF2_zero_point_change_to_the_top_eV": -0.13, "rev-vdW-DF2_prefactor_over_the_top_at_300_°C_per_s": "1.2e+13", "log10_rate_constant_per_s": {"rev-vdW-DF2": [7.0, 8.1, 9.0], "r²SCAN+rVV10": [6.2, 7.5, 8.4], "optB88-vdW": [7.7, 8.8, 9.5], "RPBE": [8.6, 9.5, 10.1], "range": [2.4, 2.0, 1.7], "range_without_RPBE": [1.5, 1.3, 1.1]}}, "backward": {"rev-vdW-DF2_zero_point_change_to_the_top_eV": 0.0, "rev-vdW-DF2_prefactor_over_the_top_at_300_°C_per_s": "6.0e+12", "log10_rate_constant_per_s": {"rev-vdW-DF2": [-5.6, -2.4, -0.1], "r²SCAN+rVV10": [-10.5, -6.4, -3.6], "optB88-vdW": [-5.0, -1.9, 0.3], "RPBE": [-6.1, -2.8, -0.5], "range": [5.5, 4.5, 3.9], "range_without_RPBE": [5.5, 4.5, 3.9]}}, "from_the_gas": {"about": "Of an ideal gas that is trapped at every collision, and then either leaves or takes this step, on 15 sites a nm². It assumes a free way to where the path begins, which may be a ready hole in the layer, so the real chance may be orders of magnitude lower.", "collisions_per_site_and_s_at_10_Pa": [14000.0, 13000.0, 12000.0], "log10_chance_per_collision_if_the_way_in_is_free": {"rev-vdW-DF2": [0.0, 0.0, 0.0], "r²SCAN+rVV10": [0.0, 0.0, 0.0], "optB88-vdW": [0.0, 0.0, 0.0], "RPBE": [-0.7, -1.3, -1.7], "range": [0.7, 1.3, 1.7], "range_without_RPBE": [0.0, 0.0, 0.0]}}}, "in_rev-vdW-DF2": {"apart": {"N2H4*": "N to 1 Ru (×2)", "NH2*": "N to 2 Ru"}, "along_the_path": {"before": {"eV_against_the_top_on_the_structures_mesh": -0.58, "parting_N1–N4_Å": 1.47, "bonded": "N to 1 Ru (×2)"}, "top": {"eV_against_the_top_on_the_structures_mesh": 0.0, "parting_N1–N4_Å": 2.04, "bonded": "N to 1 Ru (×2)"}, "after": {"eV_against_the_top_on_the_structures_mesh": -0.27, "parting_N1–N4_Å": 3.15, "bonded": "N to 1 Ru (×2)"}}, "at_the_top": {"bonds_to_the_slab_Å": {"N1–Ru(s)": [1.98], "N4–Ru(s)": [1.99]}, "own_bonds_Å": {"N1–H2": 1.03, "N1–H3": 1.03, "N4–H5": 1.03, "N4–H6": 1.03}, "bader_charge_e": -0.03, "bader_charges_e": {"N1": -0.85, "H2": 0.42, "H3": 0.42, "N4": -0.85, "H5": 0.41, "H6": 0.42}, "work_function_eV": {"the_layer_alone": 3.63, "with_it": 3.31}, "wavenumbers_cm-1": "299i 232 265 306 493 498 625 673 731 786 791 832 1392 1428 3282 3287 3416 3422", "to_the_nearest_spectators_Å": ["H3–O(l) 2.01", "H2–O(l) 2.02", "H6–O(l) 2.29"], "structure_Å": "N1 0.00 0.00 1.86; H2 -0.63 -0.59 2.41; H3 0.83 0.36 2.35; N4 -1.02 1.76 1.86; H5 -1.87 1.52 2.39; H6 -0.36 2.36 2.37; Ru(s) 0.11 -0.28 -0.10; Ru(s) -1.21 2.03 -0.10; O(l) 1.75 2.08 1.87; O(l) -2.61 -0.59 1.96; O(l) -0.06 4.59 1.93"}}, "notes": ["Some of the clean face's values are from a cell of another width."], "doubts": ["The barrier to getting through the layer from the gas has no estimate here, and may be what limits this step."], "run_times": ["a search for a fragment's layers with the learned potential PET-MAD (226 atoms): 8,138 s on 16 vCPUs (AMD EPYC).", "anneals by molecular dynamics, and relaxations with a learned potential, and not DFT (156 atoms): 108 s on one shared H100.", "relaxations with a learned potential, and not DFT (156 atoms): 3 s on one shared H100.", "rev-vdW-DF2 relaxation of a slab in our DFT code, 4 runs (156 atoms): 301 to 1,219 s each on 16 vCPUs (AMD EPYC).", "a run of our DFT code that needed more memory (156 atoms): 382 s on 16 vCPUs (AMD EPYC).", "rev-vdW-DF2 single point on a slab in our DFT code, with a search for lower electronic states (156 atoms): 546 s on 32 vCPUs (AMD EPYC).", "a search for a fragment's poses with the learned potential PET-MAD (106 atoms): 143 s on 16 vCPUs (AMD EPYC).", "a search for a step's saddles with the learned potential PET-MAD, 2 runs (106 to 162 atoms): 2,141 to 2,220 s each on 16 vCPUs (AMD EPYC).", "a search for a fragment's poses among spectators with the learned potential PET-MAD (162 atoms): 1,755 s on 16 vCPUs (Intel Xeon).", "rev-vdW-DF2 search for a saddle and its ends in our DFT code, with the learned potential PET-MAD choosing the steps (162 atoms): 2,297 s on 16 vCPUs (AMD EPYC).", "rev-vdW-DF2 single point on a slab in our DFT code, with a search for lower electronic states, 3 runs (156 to 162 atoms): 96 to 1,554 s each on 16 vCPUs (AMD EPYC).", "r²SCAN+rVV10 single point on a slab in our DFT code, with a search for lower electronic states, 2 runs (156 to 162 atoms): 575 to 585 s each on 16 vCPUs (AMD EPYC).", "optB88-vdW single point on a slab in our DFT code, with a search for lower electronic states, 2 runs (156 to 162 atoms): 174 to 198 s each on 16 vCPUs (AMD EPYC, Intel Xeon).", "RPBE single point on a slab in our DFT code, with a search for lower electronic states, 2 runs (156 to 162 atoms): 143 to 168 s each on 16 vCPUs (AMD EPYC).", "rev-vdW-DF2 force constants of an adsorbate by finite differences in our DFT code (162 atoms): 1,213 s on 16 vCPUs (AMD EPYC)."]}